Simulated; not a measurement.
{"formula": "Pr3IrO7", "space_group": "Cmcm", "property": "Mössbauer parameters", "of": {"nucleus": "193Ir"}, "method": {"name": "r²SCAN", "program": "our DFT code", "known_error": "These runs use our DFT code's usual PAW data, as the ground state did."}, "notes": ["The hyperfine field rests on the calculated magnetic order, leaves out its orbital and dipolar parts, which can be as large, and isn't given as a value. It has hardly been tested at this nucleus, and may be several times off.", "Spin–orbit coupling is left out, which can move the gradients at and beside Ir. In our tests it moved some heavy elements' by next to nothing, and Bi's in Bi₂Se₃ by over half.", "The gradients are those of the magnetic state, whose order, uneven filling of the orbitals or slight distortion can give a site a gradient or an asymmetry that the structure's symmetry forbids.", "The gradient at Ir depends on how its open d shell is filled, which spin–orbit coupling, left out here, can change. In our tests on four salts of Fe with nearly degenerate d orbitals, the splittings were mostly 1.6 to 3 times too large.", "Where the asymmetry is near 1, the signs and Vzz's axis say little.", "The remaining notes are on the crystal's structure and ground state.", "A real form can lie above another if it is made at high pressure or temperature. DFT can also misrank two forms, as r²SCAN puts rutile above anatase, and hcp Co above bcc.", "Pr is calculated as trivalent, with its 4f electrons held in the core, so their moment and levels are left out. Its PAW file is pslibrary's, regenerated with an added f projector that was set by agreement with VASP.", "Pr's filled 4f level can really lie above the anions' bands, and narrow the gap greatly.", "The ground state's values with spin–orbit coupling are our DFT code's without it, plus the changes that VASP finds in r²SCAN, since our DFT code can't add it with our PAW files that hold 4f electrons in the core.", "The magnetic orders were compared without spin–orbit coupling, which is strong on Ir, and can change which is lowest.", "r²SCAN can choose the wrong magnetic order, or give one to a crystal that really has none."], "caution": "The crystal's structure or ground state is in some doubt; see the notes after the results.", "structure": {"cell": {"a": 11.129, "b": 7.445, "c": 7.567}, "sites": [["Pr", "4a", 0, 0, 0], ["Pr", "8g", 0.2204, 0.3112, 0.25], ["Ir", "4b", 0, 0.5, 0], ["O", "4c", 0, 0.4098, 0.25], ["O", "8g", 0.131, 0.0278, 0.25], ["O", "16h", 0.1254, 0.3184, 0.541]], "relaxed_in": "r²SCAN", "starting_structure": "a calculated one from the Materials Project"}, "values": {"sites": {"Ir": {"isomer_shift_mm_per_s": -0.17, "quadrupole_splitting_mm_per_s": -5.4, "Vzz_1e21_V_per_m2": -31.0, "asymmetry": 0.91, "Vzz_axis": "along b", "contact_hyperfine_field_T": null}}}, "ground_state": {"method": "r²SCAN", "program": "our DFT code", "energy_above_hull_meV_per_atom": 6, "magnetic_order_without_4f_moments": "antiferromagnetic"}, "notes_on_the_results": {"notes": ["The parameters are for atoms at rest. Velocities are for the γ ray of 73 keV. The splitting has the sign of eQVzz, for the ground level's tabulated quadrupole moment Q of +751 mb (Stone, IAEA, INDC(NDS)-0833, 2021).", "At Ir the calculation gives a contact hyperfine field of size 58.0 T.", "By Löwdin's projections in our DFT code, Ir's d orbitals hold 6.76 electrons, and dxy + dx²−y² − (dxz + dyz)/2 − dz² is −0.23, with z along the axis of Vzz. These counts move charge from anions to cations, so they compare only between sites with like neighbours, and to about 0.03 electron. A positive imbalance makes Vzz more positive, but uneven p orbitals, which aren't counted, often outweigh it.", "The isomer shift is against Ir metal, from the density at the nucleus by a straight line that is fitted to the measured shifts of 7 sites. So few sites make the known error itself unsure, and five of them are complex ions, which we calculated in salts of our own choice. Any hyperfine field from the 4f moments of Pr is left out.", "The remaining notes are on the crystal's structure and ground state.", "The crystal lies 6 meV per atom above another structure of this formula, one built by analogy with a form of Pr₃MoO₇, in space group P2_12_12_1.", "The ground state's band edges weren't searched for again with spin–orbit coupling, so its gap with that may be too wide.", "Without a U, the gap in r²SCAN of a compound with moments on an open d shell can be several times too narrow.", "By the formula's charges, its Ir has four 5d electrons, and in an octahedron spin–orbit coupling usually leaves such an ion with no moment (J = 0). So the real crystal may well have no moments on Ir, and no order of them. In our tests K₂OsBr₆ and Ba₂YIrO₆ kept their moments even with the coupling, though both are really non-magnetic (Warzanowski et al., doi:10.1103/PhysRevB.108.125120, 2023; and Hammerath et al., arXiv:1707.06027, 2017)."]}, "run_times": {"this_property": ["Our DFT code, r²SCAN single point with electric field gradients (44 atoms, 160 k-points, spin-polarised): 4.4 min on 16 vCPUs (Intel Xeon).", "Our DFT code, r²SCAN single point (44 atoms, 160 k-points, spin-polarised): 2.4 min on 16 vCPUs (AMD EPYC).", "Together these used 1.8 vCPU-hours."]}}